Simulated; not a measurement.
{"formula": "RuTa2O7F", "space_group": "Cmmm", "property": "phonon spectrum", "method": {"name": "harmonic phonons by finite displacements in r²SCAN", "program": "The DFT code for the forces and phonopy 4.13 for the interpolation, with our own scripts for the force constants and sums", "known_error": "In our tests of r²SCAN on magnetic insulators, mostly with a U, the highest optical frequency at Γ, without any longitudinal shift, was typically 1% from the measured one and at worst 35% (17 crystals), and the entropy, which lacks the spins' part, up to 22% too low (4)."}, "notes": ["The force constants are from frozen waves at 6 distinct wavevectors, on a superlattice that is at least 7 Å across.", "The LO–TO splitting is from Born charges and ε∞ found by perturbation theory with PBEsol+U, on the crystal as relaxed in PBEsol+U, with a U of 3.5 eV on Ru, so the longitudinal modes and the highest frequency are less sure than the rest.", "On a superlattice under 10 Å across the displacements may be off by 5% or more, since it has few of the long waves on which they rest.", "The sums over the modes are given whether or not the crystal survives to each temperature, and leave out anharmonicity, thermal expansion and the spins' part.", "An instability between the calculated wavevectors could be missed, as could a weak one to a uniform strain.", "The Debye temperature is that of a Debye spectrum with the same mean frequency, and can lie far from the usual one, which rests on the sound waves.", "The dispersion's lines are in the reciprocal axes of the conventional cell, and run from Γ up to the wave that doubles the primitive cell. A point with * is interpolated, which is least sure for the lowest branches, and can make a real mode imaginary. At ζ = 0 the longitudinal modes have their shift for that direction. On a superlattice under 10 Å across, a low mode with * can be off by half or more, as one was in our test of HfVGe.", "Wavevectors q are in the reciprocal axes of the conventional cell. After ≡ comes the shortest equivalent one.", "The values leave out spin–orbit coupling.", "The remaining notes are on the crystal's structure and ground state.", "The magnetic orders were compared without spin–orbit coupling, which is strong on Ru, and can change which is lowest.", "r²SCAN can choose the wrong magnetic order, or give one to a crystal that really has none."], "caution": "The crystal's structure or ground state is in some doubt; see the notes after the results.", "values": {"has_imaginary_modes": false, "highest_frequency_cm-1": 1000, "optical_frequencies_at_gamma_cm-1": [72, 81, 148, 177, 178, 190, 200, 204, 222, 233, 267, 274, 276, 276, 304, 327, 349, 404, 415, 443, 444, 508, 519, 534, 550, 574, 575, 677, 739, 831], "frequencies_at_zone_boundary_cm-1": {"q = (1, 0, 1/2) ≡ (0, 1, 1/2)": [39, 100, 100, 127, 132, 181, 201, 240, 243, 248, 265, 288, 289, 296, 299, 339, 345, 356, 417, 421, 424, 446, 474, 537, 550, 553, 557, 641, 667, 746, 749, 965, 997], "q = (0, 0, 1/2)": [48, 62, 107, 144, 146, 158, 200, 212, 224, 245, 259, 276, 294, 305, 317, 340, 373, 373, 406, 413, 418, 421, 428, 498, 498, 516, 559, 639, 667, 701, 798, 960, 1000], "q = (1/2, 1/2, 1/2)": [48, 112, 125, 147, 157, 172, 181, 186, 226, 258, 270, 282, 285, 317, 325, 328, 353, 366, 402, 413, 428, 428, 445, 510, 521, 542, 605, 639, 698, 704, 773, 972, 981], "q = (1/2, 1/2, 0)": [62, 66, 76, 112, 116, 126, 176, 183, 199, 202, 211, 229, 252, 259, 267, 289, 294, 301, 312, 353, 415, 425, 430, 466, 539, 555, 560, 565, 583, 670, 736, 766, 796], "q = (1, 0, 0) ≡ (0, 1, 0)": [63, 64, 71, 103, 116, 130, 173, 182, 196, 198, 208, 226, 230, 246, 261, 265, 299, 305, 309, 368, 410, 430, 460, 525, 553, 557, 566, 567, 571, 651, 669, 786, 839]}, "dispersion_cm-1": {"(ζ, 0, 0)": {"ζ = 0": [0, 0, 0, 72, 81, 168, 178, 190, 200, 204, 222, 233, 246, 274, 276, 276, 280, 304, 327, 360, 404, 415, 443, 473, 508, 519, 550, 574, 575, 677, 711, 739, 831], "ζ = 1/2*": [57, 69, 76, 94, 128, 148, 163, 194, 195, 198, 222, 228, 236, 267, 267, 283, 288, 305, 309, 356, 409, 425, 430, 496, 531, 553, 559, 565, 569, 678, 744, 755, 796], "ζ = 1": [63, 64, 71, 103, 116, 130, 173, 182, 196, 198, 208, 226, 230, 246, 261, 265, 299, 305, 309, 368, 410, 430, 460, 525, 553, 557, 566, 567, 571, 651, 669, 786, 839]}, "(0, ζ, 0)": {"ζ = 0": [0, 0, 0, 72, 81, 148, 177, 178, 190, 204, 222, 233, 238, 267, 274, 276, 296, 304, 327, 349, 410, 415, 444, 485, 508, 534, 550, 574, 575, 667, 677, 767, 831], "ζ = 1/2*": [43, 69, 70, 78, 118, 137, 163, 171, 194, 208, 214, 217, 238, 254, 259, 284, 291, 304, 321, 362, 411, 422, 456, 504, 530, 544, 553, 571, 571, 667, 669, 776, 837], "ζ = 1": [63, 64, 71, 103, 116, 130, 173, 182, 196, 198, 208, 226, 230, 246, 261, 265, 299, 305, 309, 368, 410, 430, 460, 525, 553, 557, 566, 567, 571, 651, 669, 786, 839]}, "(0, 0, ζ)": {"ζ = 0": [0, 0, 0, 72, 92, 148, 177, 190, 200, 204, 211, 233, 267, 274, 276, 276, 304, 327, 349, 371, 404, 443, 444, 463, 508, 519, 534, 550, 574, 677, 739, 761, 831], "ζ = 1/4*": [34, 44, 142, 166, 171, 175, 186, 195, 200, 212, 220, 238, 259, 281, 284, 300, 333, 358, 374, 396, 407, 431, 433, 502, 505, 524, 561, 619, 627, 666, 821, 850, 887], "ζ = 1/2": [48, 62, 107, 144, 146, 158, 200, 212, 224, 245, 259, 276, 294, 305, 317, 340, 373, 373, 406, 413, 418, 421, 428, 498, 498, 516, 559, 639, 667, 701, 798, 960, 1000]}}, "density_of_states": {"bin_width_cm-1": 50, "percent_of_modes": [0, 5, 9, 10, 9, 12, 8, 5, 9, 3, 8, 5, 3, 3, 2, 3, 2, 1, 1, 1]}, "mean_frequency_cm-1": 378, "mean_frequency_by_element_cm-1": {"Ru": 255, "Ta": 185, "O": 459, "F": 323}, "debye_temperature_of_the_mean_frequency_K": 725, "widest_gap_cm-1": 0, "zero_point_energy_meV_per_atom": 70.3, "vibrational_free_energy_meV_per_atom": {"50 K": 70, "100 K": 69, "200 K": 61, "298 K": 45, "600 K": -38, "1000 K": -202}, "vibrational_entropy_J_per_K_mol_atoms": {"50 K": 1.0, "100 K": 4.2, "200 K": 11.8, "298 K": 18.5, "600 K": 33.2, "1000 K": 45.3}, "isochoric_heat_capacity_J_per_K_mol_atoms": {"50 K": 2.4, "100 K": 7.4, "200 K": 14.7, "298 K": 18.6, "600 K": 22.9, "1000 K": 24.2}, "isochoric_specific_heat_at_298_K_J_per_g_K": 0.345, "mean_on_site_force_constant_N_per_m": {"Ru": 490, "Ta": 470, "O": 244, "F": 142}, "rms_displacement_along_one_axis_at_298_K_Å": {"Ru": 0.054, "Ta": 0.052, "O": 0.082, "F": 0.094}, "rms_displacement_along_one_axis_at_0_K_Å": {"Ru": 0.03, "Ta": 0.026, "O": 0.056, "F": 0.059}, "rms_displacement_by_axis_at_298_K_Å": {"Ru": {"a": 0.055, "b": 0.048, "c": 0.058}, "Ta": {"a": 0.058, "b": 0.051, "c": 0.047}, "O": {"a": 0.083, "b": 0.082, "c": 0.082}, "F": {"a": 0.085, "b": 0.06, "c": 0.125}}}, "structure": {"cell": {"a": 6.441, "b": 10.538, "c": 3.794}, "sites": [["Ru", "2a", 0, 0, 0], ["Ta", "4i", 0, 0.3034, 0], ["O", "2d", 0, 0, 0.5], ["O", "4j", 0, 0.3201, 0.5], ["O", "8p", 0.1873, 0.1464, 0], ["F", "2b", 0.5, 0, 0]], "relaxed_in": "r²SCAN", "starting_structure": "a calculated one, made by putting other elements into a structure from the Materials Project or the Crystallography Open Database and relaxing it with the learned potential PET-OMat"}, "ground_state": {"method": "r²SCAN", "program": "dft", "energy_above_hull_meV_per_atom": 15, "magnetic_order": "antiferromagnetic"}, "notes_on_the_results": {"notes": ["The optical frequencies at Γ are without the shift of the longitudinal modes, which takes none above the highest.", "The zone's boundary is listed only where a wave doubles the cell. The softest mode there has 100% of its kinetic energy on O. O moves furthest.", "The spectrum has no gap wider than 6 cm⁻¹.", "The forces are those of its calculated antiferromagnetic order at 0 K.", "The remaining notes are on the crystal's structure and ground state.", "Without a U, the gap in r²SCAN of a compound with moments on an open d shell can be several times too narrow."]}, "run_times": {"this_property": ["r²SCAN single point, 56 runs (spin-polarised): from 41 s (22 atoms, 192 k-points) to 2.5 min (44 atoms, 96 k-points) on 16 vCPUs (AMD EPYC), summing to 84 min.", "PBEsol+U single point, 2 runs (22 atoms, spin-polarised): 12 s (45 k-points) and 24 s (144 k-points) on 4 vCPUs (AMD EPYC).", "PBEsol+U relaxation (22 atoms, 45 k-points, spin-polarised, 5 steps): 10 s on 16 vCPUs (AMD EPYC).", "PBEsol+U single point with band energies, 2 runs (22 atoms, 144 k-points, spin-polarised): 11 s (bands at 13 k-points) and 21 s (bands at 102 k-points) on 16 vCPUs (AMD EPYC).", "PBEsol+U DFPT permittivity and Born charges with their ground state (22 atoms, 96 k-points, further k-points of its own for the field's response, spin-polarised): 63 s on 16 vCPUs (AMD EPYC).", "phonopy, phonon spectrum and thermal properties from given force constants (11 atoms): 6 s on 4 vCPUs (Intel Xeon).", "phonopy, phonon density of states from given force constants (11 atoms): 3 s on 4 vCPUs (Intel Xeon).", "phonopy, phonon dispersion from given force constants (11 atoms): 1 s on 4 vCPUs (Intel Xeon).", "Together these used 23 vCPU-hours."]}}